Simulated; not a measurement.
{"formula": "Ba4Sb6O19", "space_group": "I23", "property": "point defect", "of": {"defect": "W on Sb's site"}, "method": {"name": "r²SCAN supercell at one k-point, searched from several starting structures in PBEsol, relaxed in VASP, given its energies by single points in our DFT code, corrected for its size, and set against HSE06's band edges", "program": "VASP 6.6.1 for the supercells' structures, with our DFT code for their energies, our DFT code for the band edges and the permittivity, and pydefect 0.10.1 for the correction", "known_error": "Twenty donors' levels were 0.15 eV from measured ones on average, but the seven deeper than 0.1 eV were 0.4 off and the worst 1.4; formation energies were 0.5 eV off for Schottky and Frenkel pairs, nearly all in halides, and a like calculation of neutral oxygen vacancies was 0.8 eV off. All those tests but the oxygen vacancies' had VASP's energies for the supercells, and not our DFT code's. The cells weren't relaxed again in our DFT code, which would usually change the energies only slightly."}, "notes": ["Where W has a partly filled d or f shell, its levels are less sure, since r²SCAN misplaces such a shell.", "The remaining notes are on the crystal's structure and ground state.", "The gap in r²SCAN is typically 20 to 30% too narrow, by our tests."], "caution": "Some of these results are doubtful; see the notes after them.", "values": {"host_band_gap_eV": 2.78, "stable_charges": [1, 0], "further_charges_may_be_stable": true, "transition_levels": [{"charges": "+1/0", "above_valence_band_eV": null, "below_conduction_band_eV": null}], "formation_energy_with_fermi_level_at_valence_band_top_eV": {"+1": -0.41, "0": null}, "formation_energy_with_fermi_level_in_mid_gap_eV": 0.98, "growth_for_these_energies": {"favours_the_defect": "most", "chemical_potentials_from_elements_at_0_K_eV": {"W": -4.44, "Sb": -0.66}, "in_equilibrium_with": ["solid BaSb₂O₆ from the Materials Project", "solid Ba₂Sb₂O₅ from the Materials Project", "solid Ba₂WO₅ from the Materials Project"]}, "unpaired_electrons": {"+1": 0, "0": 1}}, "structure": {"cell": {"a": 9.558}, "sites": [["Ba", "8c", 0.1518, 0.1518, 0.1518], ["Sb", "12e", 0.1596, 0.5, 0], ["O", "2a", 0, 0, 0], ["O", "12d", 0.363, 0, 0], ["O", "24f", 0.0179, 0.2907, 0.6575]], "relaxed_in": "r²SCAN", "starting_structure": "a calculated one from the Alexandria database"}, "ground_state": {"method": "r²SCAN", "program": "our DFT code", "energy_above_hull_meV_per_atom": 0, "magnetic_order": "none"}, "notes_on_the_results": {"notes": ["Charges from +1 to −1 were calculated, in a supercell of 58 atoms whose images lie 9.6 Å apart. There, at one k-point, VASP relaxed nine defect structures with PBEsol, and then, with r²SCAN, the best at each charge that the defect held. A relaxation stops, often at its first step in the second functional, once it is predicted to gain under 4 meV more in the first or 8 meV in the second, and that gain is counted. One that runs out of steps may have up to 50 meV left. The size correction (after Kumagai and Oba) uses a static permittivity of 10.2.", "Aligned by the mean electrostatic potential, HSE06's valence-band top lies 0.72 eV below r²SCAN's, and its conduction-band bottom 0.32 eV above r²SCAN's, whose gap is 1.74 eV with the supercell's settings. These values leave out spin–orbit coupling, which narrows the ground state's gap by 0.02 eV. Unless it is said below, a deep level stays put while those edges move, so its depth changes by that edge's shift.", "The formation energies and levels are from single points in our DFT code with r²SCAN, at the same k-point, on the structures that VASP relaxed: the perfect cell's and the defect's at charges of +1, 0 and −1, and also as the trapped electron distorts it. The elements' energies are our DFT code's too, as the chemical potentials are. The structures, the spins, the orbitals that decide which states count and the relaxation that follows a capture are VASP's. So are r²SCAN's own gap and band edges above.", "It isn't known whether the defect can turn negative.", "At a charge of +1, it has 6 O at 1.87 to 1.97 Å, where Sb had 6 O at 1.97 to 2.01 Å. At a charge of 0 the defect has the localised electron. 66% of its orbital is on one W. The W's 6 bonds to O, of 1.87 to 1.97 Å, lengthen by between 0.00 and 0.09 Å.", "The following capture's numbers are only for information, and aren't settled, since the energy of one of its two charges isn't. At a charge of 0 the defect can capture a hole from the valence-band top, which frees 1.74 eV. The atoms then move, by 1.6 amu^½ Å in mass-weighted distance, and give 0.78 eV to phonons, so the emission peaks at 0.97 eV. Of that relaxation, 0.36 eV is the correction for the cell's size, mostly for the ions' polarisation beyond it. The motion and its forces are only those within the cell. By the forces that set off that motion, the phonons' mean energy is 83 meV, and so the Huang–Rhys factor is 9.4. That makes the band 0.60 eV wide at half its height in the cold, and 0.62 eV at 300 K. The two states' parabolas cross 0.30 eV up, which is the classical barrier to capture without light. Any error in HSE06's gap passes into these energies.", "At a charge of 0 the electron settles deeply on W, whose empty d levels r²SCAN may put far too low, so that charge's energy and levels aren't settled.", "These numbers aren't settled, and are only for information. With the Fermi level at the valence-band top, the formation energy came out at 1.33 eV at a charge of 0. A localised carrier's energy is from an orbital of the distorted cell without it, and moves with its band edge from r²SCAN to HSE06. Counted from the valence-band top, the runs put the level (+1/0) at 1.74 eV.", "O₂ is taken as no richer than at 1000 K and 1 bar, and all else is at 0 K. With the Fermi level less than 0.41 eV above the valence-band top its energy is below zero, so it would form until it had pushed the Fermi level back.", "Only the nearest neighbours are listed, so longer bonds may be left out. HSE06 often makes so wide a gap too narrow, by a few tenths of an eV or, in the widest, by over 2 eV, so levels may lie further from one edge or both than is given, and one just inside the true gap may be missed. The edges' error also passes into the formation energies of charged states, and of those with a shallow or localised carrier."]}, "run_times": {"this_property": ["Our DFT code, HSE06 single point (29 atoms, 3×3×3 k-mesh): 60 s on 16 vCPUs (Intel Xeon).", "Our DFT code, r²SCAN single point with band energies, 2 runs (29 atoms, 4×4×4 k-mesh): 27 s (bands at 4 k-points) and 2.3 min (bands at 12 k-points) on 4 vCPUs (Intel Xeon).", "Our DFT code, r²SCAN DFPT Γ-point phonons, permittivity and Born charges with their ground state (29 atoms, 32 k-points, 32-point k-mesh for the field's response in a reduced basis): 14 min on 16 vCPUs (Intel Xeon).", "pydefect, finite-size charge corrections, 16 runs: 2 to 5 s each on 4 vCPUs (AMD EPYC), summing to 51 s.", "Our DFT code, r²SCAN single point, 5 runs (58 atoms, 1 k-point): from 54 s (charged cell) to 3.0 min (spin-polarised) on 4 vCPUs (Intel Xeon), summing to 7.1 min.", "Its runs, timed or not, include those on the perfect crystal, and any on an element, but not those behind its hull of competing phases."]}}